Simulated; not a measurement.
{"formula": "Ag2CdSnSe3S", "space_group": "Cm", "property": "surface energy and band edges", "of": {"face": "(1 1 1)", "terminations": ["half a plane of Ag, with Se at 0.45 Å beneath it as cut", "half a plane of Ag, with S at 0.49 Å beneath it as cut"]}, "method": {"name": "r²SCAN+rVV10 on a slab", "program": "dft"}, "notes": ["The cut leaves half of one plane on each side, and a face that ends in a whole plane can have very different values.", "The cut breaks 3.9 Ag–Se (2.63 to 2.65 Å), 2.4 Ag–S (2.49 Å), 1.6 Cd–Se (2.66 Å) and 1.6 Sn–Se (2.56 Å) bonds per nm², for the two new faces together.", "The slab's two sides differ, so its energy and stress are their means, and any pair of numbers is in the order of the terminations.", "The slab is bare and stoichiometric. A learned potential (PET-OMat) chose its cut.", "The values leave out spin–orbit coupling.", "The remaining notes are on the crystal's structure and ground state.", "r²SCAN+rVV10 puts Cu's and Ag's filled d levels too high, so such a compound's gap is typically 0.6 to 1.1 eV too narrow, and can close."], "caution": "Some of these results are doubtful; see the notes after them.", "values": {"mean_surface_energy_J_per_m2": null, "ionisation_energy_eV": null, "electron_affinity_eV": null}, "structure": {"cell": {"a": 8.29, "b": 8.4, "c": 7.368, "beta": 123.9}, "sites": [["Ag", "4b", 0, 0.2329, 0], ["Cd", "2a", 0.4971, 0, 0.4806], ["Sn", "2a", 1.0028, 0, 0.4867], ["Se", "2a", 0.6324, 0, 0.2278], ["Se", "4b", 0.1202, 0.2434, 0.7351], ["S", "2a", 0.1245, 0, 0.253]], "relaxed_in": "r²SCAN+rVV10", "starting_structure": "a calculated one from the Open Quantum Materials Database", "slab": {"atoms": 96, "thickness_A": 20.2, "surface_cell": {"a": 11.1, "b": 11.8, "gamma": 75.3}}}, "ground_state": {"method": "r²SCAN+rVV10", "program": "dft", "energy_above_hull_meV_per_atom": 18, "magnetic_order": "none"}, "notes_on_the_results": {"notes": ["As cut, the slab seems to have an electric field inside, from a polar cut or from charge that passes between its sides, and it wasn't relaxed. Another termination of this face needn't have one. Such a field tilts a slab's levels, and makes its energy depend on its thickness. So its figures are unreliable, and none is given as a value."], "on_the_method": {"known_error": "None applies, since it gives no value."}}, "run_times": {"this_property": ["The learned potential PET-OMat, first guess at the structure, which DFT may not use (8 atoms): 7 s on 4 vCPUs (AMD EPYC).", "The learned potential PET-OMat, screening and relaxations of candidate slabs, 4 runs (at most 128 atoms): from 49 s (1 face) to 2.3 min (13 faces) on 16 vCPUs, summing to 5.5 min.", "r²SCAN+rVV10 single point, 18 runs: from 17 s (32 atoms, 6 k-points, cell with vacuum) to 8.5 min (96 atoms, 25 k-points, cell with vacuum) on 16 vCPUs (AMD EPYC), summing to 39 min.", "r²SCAN+rVV10 single point, 4 runs (8 atoms): from 33 s (144 k-points) to 72 s (165 k-points) on 4 vCPUs, summing to 3.0 min.", "r²SCAN+rVV10 relaxation in a fixed cell, 5 runs (cell with vacuum): from 38 s (32 atoms, 8 k-points, 6 steps) to 2.0 min (48 atoms, 8 k-points, 6 steps) on 16 vCPUs (AMD EPYC), summing to 6.0 min.", "r²SCAN+rVV10 single point with band energies, 2 runs (48 atoms, 15 k-points, bands at 22 k-points, cell with vacuum): 2.5 to 2.6 min each on 16 vCPUs (AMD EPYC).", "r²SCAN+rVV10 single point with band energies, 2 runs (8 atoms, bands at 1 k-point): 29 s (75 k-points) and 38 s (100 k-points) on 4 vCPUs (Intel Xeon).", "HSE06 single point with band energies, 2 runs (8 atoms, 75 k-points): 35 s (bands at 5 k-points) and 36 s (bands at 1 k-point) on 16 vCPUs.", "HSE06 single point, 3 runs: from 51 s (8 atoms, 75 k-points) to 26 min (32 atoms, 6 k-points, cell with vacuum) on 16 vCPUs (AMD EPYC), summing to 45 min.", "Together these used 28 vCPU-hours.", "These runs were for 6 cuts of its faces together."]}}